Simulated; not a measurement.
{"formula": "MgHf(SO4)3", "space_group": "R3c", "property": "lattice thermal conductivity", "of": {"temperature_K": 300}, "method": {"name": "harmonic phonons by finite displacements in r²SCAN", "program": "Our DFT code for the forces and phonopy 4.13 for the interpolation, with our own scripts for the force constants and sums", "known_error": "In our tests of r²SCAN, 11 of 136 crystals with a measured structure had an imaginary mode, and in 7 crystals whose lowest mode was at 20i to 73i cm⁻¹, VASP's lay within 9 cm⁻¹ of it."}, "notes": ["The values leave out spin–orbit coupling.", "The remaining notes are on the crystal's structure and ground state.", "The gap in r²SCAN is typically 20 to 30% too narrow, by our tests."], "caution": "Some of these results are doubtful; see the notes after them.", "values": {"conductivity_W_per_m_K": null}, "structure": {"cell": {"a": 8.717, "c": 22.46}, "sites": [["Mg", "6a", 0, 0, -0.0011], ["Hf", "6a", 0, 0, 0.2108], ["S", "18b", 0.0083, 0.2911, 0.1027], ["O", "18b", 0.0287, 0.206, 0.7625], ["O", "18b", 0.031, 0.2067, 0.0508], ["O", "18b", 0.1567, 0.4627, 0.8233], ["O", "18b", 0.1581, 0.4649, 0.1128]], "relaxed_in": "r²SCAN", "starting_structure": "a calculated one from the Materials Project"}, "ground_state": {"method": "r²SCAN", "program": "our DFT code", "energy_above_hull_meV_per_atom": 0, "magnetic_order": "none"}, "notes_on_the_results": {"notes": ["No conductivity was calculated, since the Boltzmann equation needs every phonon to be real.", "There are imaginary modes at 2 of the 4 wavevectors that were calculated. The lowest calculated mode is 34i cm⁻¹ at Γ. It has 99% of its kinetic energy on O, and moves the atoms mostly perpendicular to c. O moves furthest. So the crystal would distort at 0 K, unless zero-point motion prevents it. Heat can make such a structure stable, which harmonic phonons can't show."]}, "run_times": {"this_property": ["Our DFT code, r²SCAN single point (34 atoms, 32 k-points): 36 s on 4 vCPUs (AMD EPYC).", "Our DFT code, r²SCAN single point, 153 runs: from 8 s (34 atoms, 32 k-points) to 80 s (68 atoms, 16 k-points) on 16 vCPUs (AMD EPYC), summing to 61 min.", "Our DFT code, r²SCAN DFPT permittivity and Born charges with their ground state (34 atoms, 25 k-points, further k-points of its own for the field's response): 17 s on 16 vCPUs (AMD EPYC).", "phonopy, phonon spectrum and thermal properties from given force constants (34 atoms): 12 s on 4 vCPUs (AMD EPYC).", "phonopy, phonon density of states from given force constants (34 atoms): 6 s on 4 vCPUs (AMD EPYC).", "Together these used 16 vCPU-hours."]}}